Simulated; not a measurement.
{"formula": "VSe2", "space_group": "P-3m1", "property": "the phonon spectrum, its stability, and the vibrational entropy and zero-point energy", "method": {"name": "harmonic phonons, starting from the crystal as relaxed in r²SCAN+rVV10", "program": "dft", "settings": {"functional": "r2SCAN"}, "run_in": "r²SCAN+rVV10", "by_quantity": ["highest phonon at Γ without LO–TO splitting: r²SCAN+rVV10, harmonic"], "in_general": "Force constants come from frozen waves, after relaxing the crystal again if the functional is another, and the LO–TO splitting from Born charges. Anharmonicity is left out, so a structure that heat keeps stable can have imaginary modes. Soft modes depend strongly on the cell, and therefore on the functional. Nine in ten simple crystals' entropies lie within 6% of measured ones (76 tests; CRC Handbook; Robie and Hemingway, 1995). The DFT code gives the forces and Born charges. Our own scripts find the force constants and frequencies at the calculated wavevectors. phonopy interpolates between them, and the scripts sum over its modes.", "caveats": ["The ground state's runs didn't search the filling of the open d or f shell, so a state of lower energy, perhaps with a gap, may have been missed."]}, "notes": ["Dispersion: every mode's frequency in cm⁻¹ along three lines from Γ, in the reciprocal axes of the conventional cell, up to the wave that doubles the primitive cell. A point with * is interpolated. On a superlattice under 10 Å across, a low mode with * can be off by half or more, as one was in HfVGe."], "caution": "Some of these results are doubtful; see the notes after them.", "structure": {"cell": {"a": 3.407, "c": 6.127}, "sites": [["V", "1a", 0, 0, 0], ["Se", "2d", "1/3", "2/3", 0.2498]], "relaxed_in": "r²SCAN+rVV10", "starting_structure": "a calculated one from the Materials Project"}, "values": {"has_no_imaginary_phonon_by_r²SCAN+rVV10": false, "lowest_optical_phonon_at_Γ_(negative_if_imaginary)_by_r²SCAN+rVV10_in_cm⁻¹": 129, "highest_phonon_at_Γ_without_the_LO_shift_by_r²SCAN+rVV10_in_cm⁻¹": 315, "lowest_phonon_among_the_waves_that_double_the_cell_(negative_if_imaginary)_by_r²SCAN+rVV10_in_cm⁻¹": -21, "most_imaginary_phonon_(negative_or_0_if_there_is_none)_by_r²SCAN+rVV10_in_cm⁻¹": -21, "top_of_the_phonon_spectrum_by_r²SCAN+rVV10_in_cm⁻¹": 319, "mean_phonon_frequency_by_r²SCAN+rVV10_in_cm⁻¹": null, "ratio_of_the_lowest_phonon_gap's_upper_edge_to_its_lower_(1_if_there_is_no_gap)_by_r²SCAN+rVV10": null, "zero-point_energy_by_r²SCAN+rVV10_in_meV_per_atom": null, "vibrational_entropy_at_298_K_by_r²SCAN+rVV10_in_J/(K·mol_of_atoms)": null, "harmonic_heat_capacity_at_298_K_by_r²SCAN+rVV10_in_J/(K·mol_of_atoms)": null}, "notes_on_the_results": {"notes": ["Harmonic phonons with r²SCAN+rVV10, by frozen waves at 4 distinct wavevectors, interpolated by phonopy from a superlattice that is at least 6 Å across. The softest waves were calculated again with more k-points. The electrons are smeared by 0.15 eV, which weakens any anomaly that comes from the Fermi surface.", "Stability: there are imaginary modes at 2 of the 4 wavevectors that were calculated. The lowest mode is 21i cm⁻¹ at M. It has 60% of its kinetic energy on V and 40% on Se. V moves furthest. So in r²SCAN the crystal would distort at 0 K, but that functional can invent such a mode in a magnetic metal. In our test it gave a stable ferromagnet (hcp Co) a mode of about 250i cm⁻¹ in two codes, where PBEsol has a real one at 266 cm⁻¹.", "At Γ the optical modes are at 129 (×2), 162 (×2), 206 and 315 cm⁻¹. The whole spectrum's top is 319 cm⁻¹.", "On the zone's boundary, where a wave doubles the cell, the lowest mode at each point is 21i cm⁻¹ at M, 7i cm⁻¹ at L and 29 cm⁻¹ at A.", "The following don't count as values, since they need every mode to be real. With every imaginary mode, which is 0.3% of all, taken as a real one of the same size, the sums over the zone give a mean frequency of 152 cm⁻¹, a zero-point energy of 28.2 meV per atom, and at 298 K an entropy of 36.8 and a heat capacity of 23.7 J/(K·mol of atoms). The lowest gap in the spectrum runs from 119 to 129 cm⁻¹.", "Along (ζ, 0, 0), ζ = 0: 0 (×3), 129 (×2), 162 (×2), 206, 315; ζ = 1/8*: 34, 45, 59, 129, 138, 153, 161, 218, 305; ζ = 1/4*: 68, 78, 78, 133, 150, 157, 165, 233, 283; ζ = 3/8*: 43, 91, 98, 142, 153, 174, 184, 225, 275; ζ = 1/2: 21i, 93, 112, 149, 150, 179, 194, 216, 277.", "Along (ζ, ζ, 0), ζ = 0: as above; ζ = 1/6*: 76, 76, 88, 138, 144, 158, 178, 239, 272; ζ = 1/4*: 54, 81, 105, 151, 156, 177, 200, 244, 244; ζ = 1/3*: 59 (×2), 113, 169 (×2), 170, 221, 232 (×2); ζ = 1/2: 21i, 93, 112, 149, 150, 179, 194, 216, 277.", "Along (0, 0, ζ), ζ = 0: as above; ζ = 1/8*: 11 (×2), 17, 129 (×2), 162 (×2), 205, 315; ζ = 1/4*: 21 (×2), 32, 130 (×2), 163 (×2), 202, 317; ζ = 3/8*: 27 (×2), 43, 130 (×2), 163 (×2), 199, 319; ζ = 1/2: 29 (×2), 46, 130 (×2), 163 (×2), 198, 319."], "on_the_method": {"caveats": ["Stability: there are imaginary modes at 2 of the 4 wavevectors that were calculated.", "The following don't count as values, since they need every mode to be real. With every imaginary mode, which is 0.3% of all, taken as a real one of the same size, the sums over the zone give a mean frequency of 152 cm⁻¹, a zero-point energy of 28.2 meV per atom, and at 298 K an entropy of 36.8 and a heat capacity of 23.7 J/(K·mol of atoms).", "V moves furthest. So in r²SCAN the crystal would distort at 0 K, but that functional can invent such a mode in a magnetic metal. In our test it gave a stable ferromagnet (hcp Co) a mode of about 250i cm⁻¹ in two codes, where PBEsol has a real one at 266 cm⁻¹."]}}, "run_times": {"this_calculation": ["r²SCAN+rVV10 single point, 28 runs (spin-polarised): from 39 s (3 atoms, 2,592 k-points) to 11 min (6 atoms, 3,456 k-points) on 16 vCPUs, summing to 1.9 h.", "phonopy, phonon spectrum and thermal properties from given force constants (3 atoms): 2 s on 4 vCPUs (Intel Xeon).", "phonopy, phonon dispersion from given force constants (3 atoms): 1 s on 4 vCPUs (Intel Xeon).", "Together these used 30 vCPU-hours."]}}